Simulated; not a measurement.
{"formula": "Sc4CoPd", "space_group": "C2/c", "property": "a calculation that gave no result", "of": {"calculation": "a calculation of field gradients", "settings": {"element": "Sc", "spin_orbit": false}}, "method": {"name": "a calculation of field gradients, for the crystal as relaxed in r²SCAN", "program": "dft"}, "notes": ["The remaining notes are on the crystal's structure and ground state.", "r²SCAN puts the magnetic metals Cr, Fe and Co too low in energy beside many of their compounds, so one that has been made can seem unstable, most of all where that element is among its competing phases.", "r²SCAN can give a metal moments that are too large, or that the real one lacks, and can choose the wrong order."], "structure": {"cell": {"a": 8.16, "b": 12.068, "c": 5.591, "beta": 119.34}, "sites": [["Sc", "8f", 0.1191, 0.1738, 0.0895], ["Sc", "8f", 0.2084, 0.4327, 0.3024], ["Co", "4e", 0, 0.9993, 0.25], ["Pd", "4e", 0, 0.6365, 0.25]], "relaxed_in": "r²SCAN", "starting_structure": "a calculated one from the Alexandria database"}, "ground_state": {"method": "r²SCAN", "program": "dft", "energy_above_hull_meV_per_atom": 55, "magnetic_order": "antiferromagnetic"}, "notes_on_the_results": {"notes": ["The electrons settled in another state when they were calculated again."]}, "run_times": {"this_calculation": ["r²SCAN single point with electric field gradients, 3 runs (24 atoms, spin-polarised): from 4.8 min to 7.4 min (both of those: 180 k-points) on 16 vCPUs (AMD EPYC), summing to 18 min."]}}